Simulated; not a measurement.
{"formula": "Ag2HgSnSe4", "space_group": "Pmn2_1", "property": "shifts of the vibrations at Γ with pressure", "method": {"name": "harmonic modes at Γ, from force constants by displacements in r²SCAN+rVV10, in cells with 2% less and more volume, with the shape and atoms relaxed", "program": "The DFT code, with our own scripts for the modes and their slopes", "known_error": "In our only test on a metal, Sb, the slope was nearly twice the measured one, while in 14 insulators without moments, half of 62 measured slopes, all under 10 cm⁻¹ per GPa, were met within 0.4."}, "notes": ["A Grüneisen parameter is −d ln ν/d ln V, and a slope is that times the frequency over the bulk modulus, both at zero pressure and 0 K.", "Under 50 cm⁻¹ neither a Grüneisen parameter nor a slope counts as a value, since a small error in the forces can change them much.", "In our tests, two codes' Grüneisen parameters differed by up to 0.15 for lines above 170 cm⁻¹, and mostly by up to 0.4 for those from 90 to 150, and none under 90 was compared. For a line near 90 cm⁻¹ that pressure softens fast, they were −5.9 and −4.4.", "In our tests on 20 non-magnetic metals in r²SCAN, 1.5 times the k-points along each axis changed the highest line's Grüneisen parameter by 3% or less in 18, and by 10 and 14% in the other two.", "The k-points can move a metal's low modes far: in our tests a denser mesh raised one by half in one metal, and made a large imaginary one real in another.", "The values leave out spin–orbit coupling.", "The remaining notes are on the crystal's structure and ground state.", "r²SCAN+rVV10 puts Cu's and Ag's filled d levels too high, so such a compound's gap is typically 0.6 to 1.1 eV too narrow, and can close."], "caution": "Some of these results are doubtful; see the notes after them.", "values": {"highest_mode_slope_cm-1_per_GPa": 6.0, "highest_mode_gruneisen_parameter": 1.24, "least_gruneisen_parameter_of_modes_from_50_cm-1": -0.4, "modes": [{"frequency_cm-1": 8, "symmetry": "B1", "allowed_in": "Raman and infrared", "gruneisen_parameter": null, "slope_cm-1_per_GPa": null, "kinetic_energy_and_motion": "Hg 40%, Ag 36%, Se 22%"}, {"frequency_cm-1": 16, "symmetry": "A2", "allowed_in": "Raman", "gruneisen_parameter": null, "slope_cm-1_per_GPa": null, "kinetic_energy_and_motion": "Ag 46%, Hg 26%, Se 26%"}, {"frequency_cm-1": 18, "symmetry": "A2", "allowed_in": "Raman", "gruneisen_parameter": null, "slope_cm-1_per_GPa": null, "kinetic_energy_and_motion": "Hg 39%, Se 27%, Ag 27%"}, {"frequency_cm-1": 21, "symmetry": "A1", "allowed_in": "Raman and infrared", "gruneisen_parameter": null, "slope_cm-1_per_GPa": null, "kinetic_energy_and_motion": "Hg 40%, Ag 37%, Se 21%"}, {"frequency_cm-1": 26, "symmetry": "B2", "allowed_in": "Raman and infrared", "gruneisen_parameter": null, "slope_cm-1_per_GPa": null, "kinetic_energy_and_motion": "Hg 59%, Ag 21%, Se 17%"}, {"frequency_cm-1": 29, "symmetry": "B1", "allowed_in": "Raman and infrared", "gruneisen_parameter": null, "slope_cm-1_per_GPa": null, "kinetic_energy_and_motion": "Ag 74%, Se 26%"}, {"frequency_cm-1": 30, "symmetry": "A1", "allowed_in": "Raman and infrared", "gruneisen_parameter": null, "slope_cm-1_per_GPa": null, "kinetic_energy_and_motion": "Hg 56%, Ag 22%, Se 21%"}, {"frequency_cm-1": 35, "symmetry": "A2", "allowed_in": "Raman", "gruneisen_parameter": null, "slope_cm-1_per_GPa": null, "kinetic_energy_and_motion": "Ag 76%, Se 24%"}, {"frequency_cm-1": 41, "symmetry": "B2", "allowed_in": "Raman and infrared", "gruneisen_parameter": null, "slope_cm-1_per_GPa": null, "kinetic_energy_and_motion": "Hg 52%, Se 22%, Sn 19%"}, {"frequency_cm-1": 44, "symmetry": "A2", "allowed_in": "Raman", "gruneisen_parameter": null, "slope_cm-1_per_GPa": null, "kinetic_energy_and_motion": "Ag 55%, Se 27%, Sn 18%"}, {"frequency_cm-1": 44, "symmetry": "A1", "allowed_in": "Raman and infrared", "gruneisen_parameter": null, "slope_cm-1_per_GPa": null, "kinetic_energy_and_motion": "Sn 33%, Hg 27%, Se 24%"}, {"frequency_cm-1": 50, "symmetry": "B2", "allowed_in": "Raman and infrared", "gruneisen_parameter": null, "slope_cm-1_per_GPa": null, "kinetic_energy_and_motion": "Ag 46%, Se 28%, Sn 21%"}, {"frequency_cm-1": 53, "symmetry": "B1", "allowed_in": "Raman and infrared", "gruneisen_parameter": -0.3, "slope_cm-1_per_GPa": -0.3, "kinetic_energy_and_motion": "Ag 50%, Se 23%, Sn 22%"}, {"frequency_cm-1": 53, "symmetry": "A1", "allowed_in": "Raman and infrared", "gruneisen_parameter": -0.4, "slope_cm-1_per_GPa": -0.5, "kinetic_energy_and_motion": "Ag 50%, Sn 24%, Se 23%"}, {"frequency_cm-1": 84, "symmetry": "B2", "allowed_in": "Raman and infrared", "gruneisen_parameter": 0.9, "slope_cm-1_per_GPa": 1.6, "kinetic_energy_and_motion": "Ag 78%"}, {"frequency_cm-1": 86, "symmetry": "A2", "allowed_in": "Raman", "gruneisen_parameter": 1.3, "slope_cm-1_per_GPa": 2.2, "kinetic_energy_and_motion": "Se 31%, Sn 27%, Hg 23%"}, {"frequency_cm-1": 88, "symmetry": "B2", "allowed_in": "Raman and infrared", "gruneisen_parameter": 0.9, "slope_cm-1_per_GPa": 1.6, "kinetic_energy_and_motion": "Ag 45%, Se 25%, Sn 16%"}, {"frequency_cm-1": 94, "symmetry": "B1", "allowed_in": "Raman and infrared", "gruneisen_parameter": 1.5, "slope_cm-1_per_GPa": 2.9, "kinetic_energy_and_motion": "Ag 47%, Hg 24%, Se 17%"}, {"frequency_cm-1": 100, "symmetry": "A1", "allowed_in": "Raman and infrared", "gruneisen_parameter": 1.1, "slope_cm-1_per_GPa": 2.4, "kinetic_energy_and_motion": "Ag 49%, Se 18%, Hg 17%"}, {"frequency_cm-1": 107, "symmetry": "B2", "allowed_in": "Raman and infrared", "gruneisen_parameter": 1.1, "slope_cm-1_per_GPa": 2.4, "kinetic_energy_and_motion": "Ag 37%, Sn 29%, Se 26%"}, {"frequency_cm-1": 110, "symmetry": "A1", "allowed_in": "Raman and infrared", "gruneisen_parameter": 1.5, "slope_cm-1_per_GPa": 3.3, "kinetic_energy_and_motion": "Ag 59%, Sn 21%, Se 15%; stretches Ag–Se"}, {"frequency_cm-1": 136, "symmetry": "A2", "allowed_in": "Raman", "gruneisen_parameter": 1.6, "slope_cm-1_per_GPa": 4.6, "kinetic_energy_and_motion": "Se 87%"}, {"frequency_cm-1": 143, "symmetry": "B1", "allowed_in": "Raman and infrared", "gruneisen_parameter": 1.6, "slope_cm-1_per_GPa": 4.8, "kinetic_energy_and_motion": "Se 73%, Ag 19%; stretches Ag–Se"}, {"frequency_cm-1": 144, "symmetry": "A2", "allowed_in": "Raman", "gruneisen_parameter": 2.1, "slope_cm-1_per_GPa": 6.1, "kinetic_energy_and_motion": "Se 68%, Ag 31%; stretches Ag–Se"}, {"frequency_cm-1": 146, "symmetry": "B1", "allowed_in": "Raman and infrared", "gruneisen_parameter": 1.8, "slope_cm-1_per_GPa": 5.5, "kinetic_energy_and_motion": "Se 96%; stretches Ag–Se"}, {"frequency_cm-1": 147, "symmetry": "A1", "allowed_in": "Raman and infrared", "gruneisen_parameter": 2.1, "slope_cm-1_per_GPa": 6.3, "kinetic_energy_and_motion": "Se 77%, Ag 16%; stretches Ag–Se"}, {"frequency_cm-1": 150, "symmetry": "B1", "allowed_in": "Raman and infrared", "gruneisen_parameter": 1.9, "slope_cm-1_per_GPa": 5.8, "kinetic_energy_and_motion": "Se 77%, Ag 18%; stretches Ag–Se"}, {"frequency_cm-1": 154, "symmetry": "B2", "allowed_in": "Raman and infrared", "gruneisen_parameter": 2.1, "slope_cm-1_per_GPa": 6.6, "kinetic_energy_and_motion": "Se 84%; stretches Ag–Se"}, {"frequency_cm-1": 156, "symmetry": "A1", "allowed_in": "Raman and infrared", "gruneisen_parameter": 2.1, "slope_cm-1_per_GPa": 6.6, "kinetic_energy_and_motion": "Se 74%"}, {"frequency_cm-1": 158, "symmetry": "A1", "allowed_in": "Raman and infrared", "gruneisen_parameter": 1.8, "slope_cm-1_per_GPa": 5.7, "kinetic_energy_and_motion": "Se 91%"}, {"frequency_cm-1": 158, "symmetry": "B2", "allowed_in": "Raman and infrared", "gruneisen_parameter": 2.0, "slope_cm-1_per_GPa": 6.7, "kinetic_energy_and_motion": "Se 81%; stretches Ag–Se"}, {"frequency_cm-1": 160, "symmetry": "A2", "allowed_in": "Raman", "gruneisen_parameter": 2.0, "slope_cm-1_per_GPa": 6.8, "kinetic_energy_and_motion": "Se 79%, Ag 19%; stretches Ag–Se"}, {"frequency_cm-1": 162, "symmetry": "B2", "allowed_in": "Raman and infrared", "gruneisen_parameter": 1.7, "slope_cm-1_per_GPa": 5.8, "kinetic_energy_and_motion": "Se 81%, Ag 16%; stretches Ag–Se"}, {"frequency_cm-1": 164, "symmetry": "B2", "allowed_in": "Raman and infrared", "gruneisen_parameter": 1.7, "slope_cm-1_per_GPa": 5.7, "kinetic_energy_and_motion": "Se 82%"}, {"frequency_cm-1": 172, "symmetry": "A2", "allowed_in": "Raman", "gruneisen_parameter": 1.96, "slope_cm-1_per_GPa": 7.0, "kinetic_energy_and_motion": "Se 73%, Ag 25%; stretches Ag–Se"}, {"frequency_cm-1": 172, "symmetry": "A1", "allowed_in": "Raman and infrared", "gruneisen_parameter": 1.66, "slope_cm-1_per_GPa": 5.9, "kinetic_energy_and_motion": "Se 82%; stretches Ag–Se"}, {"frequency_cm-1": 176, "symmetry": "B1", "allowed_in": "Raman and infrared", "gruneisen_parameter": 2.31, "slope_cm-1_per_GPa": 8.3, "kinetic_energy_and_motion": "Se 71%, Ag 28%; stretches Ag–Se"}, {"frequency_cm-1": 189, "symmetry": "A1", "allowed_in": "Raman and infrared", "gruneisen_parameter": 1.04, "slope_cm-1_per_GPa": 4.1, "kinetic_energy_and_motion": "Se 100%; stretches Sn–Se"}, {"frequency_cm-1": 192, "symmetry": "B2", "allowed_in": "Raman and infrared", "gruneisen_parameter": 1.19, "slope_cm-1_per_GPa": 4.7, "kinetic_energy_and_motion": "Se 97%; stretches Sn–Se"}, {"frequency_cm-1": 217, "symmetry": "B1", "allowed_in": "Raman and infrared", "gruneisen_parameter": 1.19, "slope_cm-1_per_GPa": 5.3, "kinetic_energy_and_motion": "Se 57%, Sn 42%; stretches Sn–Se"}, {"frequency_cm-1": 219, "symmetry": "A2", "allowed_in": "Raman", "gruneisen_parameter": 1.16, "slope_cm-1_per_GPa": 5.2, "kinetic_energy_and_motion": "Se 57%, Sn 43%; stretches Sn–Se"}, {"frequency_cm-1": 224, "symmetry": "A1", "allowed_in": "Raman and infrared", "gruneisen_parameter": 1.05, "slope_cm-1_per_GPa": 4.8, "kinetic_energy_and_motion": "Se 62%, Sn 38%; stretches Sn–Se"}, {"frequency_cm-1": 226, "symmetry": "B2", "allowed_in": "Raman and infrared", "gruneisen_parameter": 1.02, "slope_cm-1_per_GPa": 4.8, "kinetic_energy_and_motion": "Se 57%, Sn 42%; stretches Sn–Se"}, {"frequency_cm-1": 232, "symmetry": "A1", "allowed_in": "Raman and infrared", "gruneisen_parameter": 1.33, "slope_cm-1_per_GPa": 6.3, "kinetic_energy_and_motion": "Se 55%, Sn 45%; stretches Sn–Se"}, {"frequency_cm-1": 237, "symmetry": "B2", "allowed_in": "Raman and infrared", "gruneisen_parameter": 1.24, "slope_cm-1_per_GPa": 6.0, "kinetic_energy_and_motion": "Se 55%, Sn 45%; stretches Sn–Se"}], "bulk_modulus_GPa": 49, "percent_change_of_axes_for_1_percent_of_volume": {"a": 0.42, "b": 0.35, "c": 0.23}}, "structure": {"cell": {"a": 8.386, "b": 7.45, "c": 7.073}, "sites": [["Ag", "4b", 0.2438, 0.1794, 0], ["Hg", "2a", 0, 0.3518, 0.4695], ["Sn", "2a", 0, 0.6678, 0.9791], ["Se", "2a", 0, 0.3489, 0.8529], ["Se", "2a", 0, 0.6828, 0.3408], ["Se", "4b", 0.2554, 0.1562, 0.3665]], "relaxed_in": "r²SCAN+rVV10", "starting_structure": "a measured one from the Crystallography Open Database"}, "ground_state": {"method": "r²SCAN+rVV10", "program": "dft", "energy_above_hull_meV_per_atom": 14, "magnetic_order": "none"}, "notes_on_the_results": {"notes": ["The line at 8 cm⁻¹ would turn imaginary within the range of volume, so its slope holds only close to the relaxed crystal.", "If it's really a metal, free electrons largely hide the infrared lines.", "The lowest frequency is too near zero to tell whether the crystal would distort, since for such a vibration a real one under 20 cm⁻¹ can't be told from an imaginary one.", "In its harmonic spectrum, by frozen waves, a mode at Γ or on the zone's boundary is too soft, beside the calculation's noise, to be sure of its frequency or that it's real."]}, "run_times": {"this_property": ["r²SCAN+rVV10 relaxation in a fixed cell, 6 runs (16 atoms, 200 k-points): from 52 s (5 steps) to 2.1 min (6 steps) on 16 vCPUs (AMD EPYC), summing to 8.1 min.", "r²SCAN+rVV10 finite-difference Γ-point phonons with their ground state, 3 runs (16 atoms, 200 k-points): 25 to 33 min each on 16 vCPUs (AMD EPYC), summing to 88 min.", "Together these used 26 vCPU-hours."]}}